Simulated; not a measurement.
{"formula": "Ag2ScNpO6", "space_group": "P2_1/c", "property": "relaxed structure and formation energy", "method": {"name": "r²SCAN", "program": "dft", "known_error": "On compounds of Pa to Cm in our tests, with or without rVV10, it missed over 50 measured formation enthalpies by 0.07 to 0.08 eV per atom and 147 volumes by 2.2% on average."}, "notes": ["A learned potential took the relaxation's first steps, and DFT finished it. No distortion of lower symmetry was looked for, except any that an order of spins or orbitals brings, so the crystal may be unstable against one.", "The values with spin–orbit coupling rest on a further run, with no atom moved. All the others leave it out. With Pa to Cm we haven't tested the coupling's effect on the formation energy against measurement, and it can differ much between functionals and between programs.", "The hull is built from a list of measured and predicted phases of these elements, in the same method. Most of those were relaxed by a learned potential and then loosely by DFT, which in a few left the potential's cell as it was.", "In our tests the cohesive energies of 22 transition metals missed by 0.4 eV per atom on average, and a compound carries its elements' errors in proportion.", "In our tests the cohesive energies of Th to Cm missed by up to 1 eV per atom.", "A label such as O1 counts that element's sites, in the structure's order.", "The formation energy is relative to fcc Ag, hcp Sc (ferromagnetic in r²SCAN, unlike the real metal; the moments lower that metal by about 40 meV per Sc atom), α-Np and O₂ molecules.", "Our list of phases has no other structure of this formula, so none was compared.", "Neptunium has no stable isotope, so this crystal is radioactive.", "Where empty 5f levels set the gap, that in r²SCAN can be far narrower than a hybrid functional's, and we haven't tested it against measurement.", "With spin–orbit coupling a gap in r²SCAN is usually too narrow, so it needn't be nearer the real one than the gap without."], "values": {"formation_energy_eV_per_atom": -2.191, "energy_above_hull_meV_per_atom": 46, "cohesive_energy_eV_per_atom": 5.31, "band_gap_eV": 0.72, "gap_is_direct": false, "least_direct_gap_eV": 0.77, "density_g_per_cm3": 7.66, "volume_Å3_per_atom": 12.87, "magnetic_order": "none", "formation_energy_with_spin_orbit_eV_per_atom": -2.228, "band_gap_with_spin_orbit_eV": 0.5, "least_direct_gap_with_spin_orbit_eV": 0.58, "dimensions_of_bonding": 3, "is_polar": false, "nearest_neighbours_Å": {"Np–O": 2.02, "Sc–O": 2.1, "Ag–O": 2.36}, "neighbours": {"Ag": "8 O at 2.36 to 2.87 Å [1 more O at 3.17 Å]", "Sc": "6 O (4 at 2.10 and 2 at 2.11 Å) [ScO₆ octahedron]", "Np": "6 O (2 at 2.02, 2 at 2.03 and 2 at 2.04 Å) [NpO₆ octahedron]", "O1": "1 Np at 2.03 Å, 1 Sc at 2.10 Å and 3 Ag (1 at 2.39, 1 at 2.77 and 1 at 2.87 Å)", "O2": "1 Np at 2.02 Å, 1 Sc at 2.11 Å and 3 Ag (1 at 2.38, 1 at 2.80 and 1 at 2.82 Å)", "O3": "1 Np at 2.04 Å, 1 Sc at 2.10 Å and 2 Ag at 2.36 and 2.64 Å"}, "shortest_distances_of_other_pairs_Å": {"Ag–Np": 3.38, "Ag–Sc": 3.39, "Ag–Ag": 3.96}, "lowest_mixture_of_other_formulas": [{"formula": "Sc2NpO6", "space_group": "P4_2/mnm", "share_of_atoms": 0.45, "formation_energy_eV_per_atom": -3.502, "structure_is_from": "Alexandria"}, {"formula": "Ag2NpO4", "space_group": "C2/m", "share_of_atoms": 0.35, "formation_energy_eV_per_atom": -1.798, "structure_is_from": "Alexandria"}, {"formula": "AgO", "space_group": "P2_1/c", "share_of_atoms": 0.2, "formation_energy_eV_per_atom": -0.156, "structure_is_from": "the Materials Project"}], "energy_above_that_mixture_meV_per_atom": 46}, "structure": {"cell": {"a": 5.603, "b": 5.719, "c": 9.793, "beta": 124.91}, "sites": [["Ag", "4e", 0.2462, 0.023, 0.7513], ["Sc", "2a", 0, 0, 0], ["Np", "2d", 0.5, 0, 0.5], ["O", "4e", 0.1644, 0.2025, 0.4538], ["O", "4e", 0.2582, 0.7115, 0.4563], ["O", "4e", 0.3409, 0.0237, 0.2545]], "relaxed_in": "r²SCAN", "before_relaxation": {"source": "a calculated one from the Alexandria database", "space_group": "P2_1/c", "cell": {"a": 5.658, "b": 5.783, "c": 9.892, "beta": 124.87}, "sites": [["Ag", "4e", 0.2469, 0.0199, 0.7514], ["Sc", "2a", 0, 0, 0], ["Np", "2d", 0.5, 0, 0.5], ["O", "4e", 0.1655, 0.2024, 0.455], ["O", "4e", 0.2596, 0.7117, 0.4576], ["O", "4e", 0.3388, 0.0236, 0.2548]]}}, "notes_on_the_results": {"notes": ["Through its 8 O, Ag shares faces with 1 Sc and 1 Np, edges with 4 Ag, 2 Sc and 2 Np, and corners with 6 Ag, 1 Sc and 1 Np. Through its 6 O, Sc shares faces with 2 Ag, edges with 4 Ag, and corners with 2 Ag and 6 Np. Through its 6 O, Np shares faces with 2 Ag, edges with 4 Ag, and corners with 2 Ag and 6 Sc.", "No lower state came from starting with parallel or opposed spins.", "The band gap is indirect, from a point near k = (0.32, 0, 0.17) to Γ. The least direct gap lies at a point near k = (0.26, 0, −0.69). Here k is in the reciprocal axes of the conventional cell.", "Spin–orbit coupling changes the gap by at most a third, and on average narrows the direct gaps by under a third of the least one, so the bands are taken not to be inverted by it."]}, "run_times": {"relaxation_and_ground_state": ["The learned potential PET-OMat, first guess at the structure, which DFT may not use (20 atoms): 14 s on 4 vCPUs (AMD EPYC).", "r²SCAN single point, 3 runs (20 atoms): from 26 s (54 k-points, light settings) to 1.9 min (36 k-points, spin-polarised) on 4 vCPUs (Intel Xeon), summing to 2.8 min.", "r²SCAN single point, 4 runs (20 atoms): from 25 s (150 k-points) to 77 s (36 k-points, spin-polarised) on 16 vCPUs (Intel Xeon), summing to 3.1 min.", "r²SCAN relaxation (20 atoms, 72 k-points, 5 steps): 76 s on 16 vCPUs (Intel Xeon).", "r²SCAN single point with band energies, 3 runs (20 atoms, 96 k-points): from 13 s (bands at 20 k-points) to 34 s (bands at 161 k-points) on 16 vCPUs (Intel Xeon), summing to 66 s.", "r²SCAN+SOC single point with band energies, 2 runs (20 atoms, 54 k-points): 95 s (bands at 15 k-points) and 17 min (with a search for the band edges over many further k-points) on 16 vCPUs (Intel Xeon).", "Together these used 6.6 vCPU-hours."]}}